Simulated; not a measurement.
{"formula": "RbRe2O2F9", "space_group": "P2/c", "property": "relaxed structure and formation energy", "method": {"name": "r²SCAN+rVV10", "program": "dft", "known_error": "On layered crystals in our tests, it missed measured formation enthalpies by 0.08 eV per atom and volumes by 1.9% on average; but in 131 F-rich crystals, r²SCAN+rVV10, mostly without a U, made every volume smaller than the measured one, by 6% on average. Its competing phases and elements may have used any of our builds. Put on one zero, their energies agreed within 0.13 meV per atom in nine of ten, but about one magnetic run in fifty ended in another state."}, "notes": ["A learned potential took the relaxation's first steps, and DFT finished it. No distortion of lower symmetry was looked for, except any that an order of spins or orbitals brings, so the crystal may be unstable against one.", "The values with spin–orbit coupling rest on a further run, with no atom moved and the spins started along c. All the others leave it out.", "The hull is built from a list of measured and predicted phases of these elements, in the same method. Most of those were relaxed by a learned potential and then loosely by DFT, which in a few left the potential's cell as it was.", "In our tests the cohesive energies of 22 transition metals missed by 0.4 eV per atom on average, and a compound carries its elements' errors in proportion.", "A label such as F1 counts that element's sites, in the structure's order.", "The formation energy is relative to bcc Rb, hcp Re, O₂ molecules and F₂ molecules.", "Our list of phases has no other structure of this formula, so none was compared.", "Without a U, the gap in r²SCAN+rVV10 of a compound with moments on an open d shell can be several times too narrow.", "With spin–orbit coupling a gap in r²SCAN+rVV10 is usually too narrow, so it needn't be nearer the real one than the gap without.", "The magnetic orders were compared without spin–orbit coupling, which is strong on Re, and can change which is lowest.", "r²SCAN+rVV10 can choose the wrong magnetic order, or give one to a crystal that really has none."], "caution": "Some of these results are doubtful; see the notes after them.", "values": {"formation_energy_eV_per_atom": -2.499, "energy_above_hull_meV_per_atom": 0, "cohesive_energy_eV_per_atom": 4.68, "band_gap_eV": 1.65, "gap_is_direct": false, "least_direct_gap_eV": 1.69, "density_g_per_cm3": 5.47, "volume_Å3_per_atom": 14.32, "magnetic_order": "ferrimagnetic", "kind_of_order_is_decided_in_this_method": false, "net_moment_μB_per_formula_unit": 1.0, "formation_energy_with_spin_orbit_eV_per_atom": -2.49, "band_gap_with_spin_orbit_eV": 1.49, "dimensions_of_bonding": 2, "is_polar": false, "nearest_neighbours_Å": {"Re–O": 1.66, "Re–F": 1.87, "Rb–F": 2.85}, "neighbours": {"Rb": "12 F at 2.85 to 3.16 Å [distorted RbF₁₂ anticuboctahedron]", "Re": "1 O at 1.66 Å and 5 F (1 at 1.87, 3 at 1.88 and 1 at 2.16 Å) [ReOF₅ octahedron, uneven bonds, angles 78 to 102°]", "O": "1 Re at 1.66 Å", "F1": "2 Re at 2.16 Å (138° apart) and 2 Rb at 3.16 Å", "F2": "1 Re at 1.88 Å and 2 Rb at 2.85 and 3.13 Å", "F3, F4 and F5": "1 Re at 1.87 to 1.88 Å and 1 Rb at 2.87 to 2.90 Å"}, "shortest_distances_of_other_pairs_Å": {"Rb–Re": 3.95}, "lowest_mixture_of_other_formulas": [{"formula": "RbReF6", "space_group": "R-3m", "share_of_atoms": 0.381, "formation_energy_eV_per_atom": -2.655, "structure_is_by_analogy": true}, {"formula": "RbRe2O4F7", "space_group": "P2/c", "share_of_atoms": 0.333, "formation_energy_eV_per_atom": -2.367, "structure_is_by_analogy": true}, {"formula": "ReOF4", "space_group": "C2/c", "share_of_atoms": 0.286, "formation_energy_eV_per_atom": -2.277, "structure_is_from": "the Materials Project"}], "energy_above_that_mixture_meV_per_atom": -48}, "structure": {"cell": {"a": 5.69, "b": 5.08, "c": 14.505, "beta": 106.96}, "sites": [["Rb", "2e", 0, 0.1691, 0.25], ["Re", "4g", 0.3558, 0.2553, 0.6058], ["O", "4g", 0.2414, 0.3802, 0.4965], ["F", "2f", 0.5, 0.8975, 0.25], ["F", "4g", 0.1147, 0.3634, 0.6633], ["F", "4g", 0.2009, 0.0754, 0.0908], ["F", "4g", 0.3597, 0.0875, 0.9051], ["F", "4g", 0.4427, 0.4634, 0.3353]], "relaxed_in": "r²SCAN+rVV10", "before_relaxation": {"source": "a guess, made by putting other elements into another crystal's structure, and relaxing or resizing it with learned potentials", "space_group": "P2/c", "cell": {"a": 5.775, "b": 5.285, "c": 15.23, "beta": 106.21}, "sites": [["Rb", "2e", 0, 0.1778, 0.25], ["Re", "4g", 0.3629, 0.2553, 0.6115], ["O", "4g", 0.257, 0.3699, 0.5068], ["F", "2f", 0.5, 0.8883, 0.25], ["F", "4g", 0.1228, 0.3691, 0.6644], ["F", "4g", 0.2082, 0.0612, 0.0996], ["F", "4g", 0.3586, 0.0876, 0.8982], ["F", "4g", 0.4395, 0.4732, 0.3338]]}}, "notes_on_the_results": {"notes": ["The lowest orders that were compared lie within 1 meV per magnetic atom of each other, so in this method the crystal would order only below about 10 K, if at all, unless other pairs of spins couple more strongly.", "Through its 1 O and 5 F, Re shares a corner with 1 Re (Re–F–Re 138°). That count leaves out Rb.", "The strongest bonds, judged by their lengths, form layers, and the shortest contact between those is F–F at 2.89 Å.", "The magnetic order is undecided, since the lowest states are too close to rank with confidence.", "The gap depends on the order: in r²SCAN+rVV10 and on the same k-points, another state, with opposed spins and no net moment, has a gap that is 0.05 eV wider.", "The band gap is indirect, from the zone-boundary point k = (0.5, 0, 0) to a point near k = (0.15, 0.5, −0.06). Both edges of the gap belong to the majority spin. The least direct gap within one spin lies at a point near k = (0.42, 0.5, −0.42). Here k is in the reciprocal axes of the conventional cell."]}, "run_times": {"relaxation_and_ground_state": ["The learned potential PET-MAD, first guess at the structure, which DFT may not use (28 atoms): 17 s on 4 vCPUs (AMD EPYC).", "r²SCAN+rVV10 single point, 20 runs (spin-polarised): from 10 s (28 atoms, 24 k-points, light settings) to 27 s (56 atoms, 12 k-points, light settings) on 16 vCPUs (Intel Xeon), summing to 5.4 min.", "r²SCAN+rVV10 single point (28 atoms, 24 k-points, light settings): 15 s on 4 vCPUs (Intel Xeon).", "r²SCAN+rVV10 relaxation, 5 runs (spin-polarised): from 26 s (28 atoms, 24 k-points, 9 steps) to 94 s (28 atoms, 96 k-points, 2 steps) on 16 vCPUs, summing to 4.0 min.", "r²SCAN+rVV10 single point with band energies, 4 runs (28 atoms, spin-polarised): from 36 s (96 k-points, bands at 15 k-points) to 3.6 min (96 k-points, bands at 119 k-points) on 16 vCPUs, summing to 7.0 min.", "r²SCAN+rVV10+SOC single point with band energies, 2 runs (28 atoms, 18 k-points): 92 s (bands at 18 k-points) and 2.9 min (with a search for the band edges over many further k-points) on 16 vCPUs (Intel Xeon).", "Together these used 5.6 vCPU-hours."]}}